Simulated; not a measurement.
{"material": "amorphous SiO₂/largely crystalline HfO₂ with an oxide layer of Tc, at 10.9×10¹⁴ cations/cm²", "family": "thinner and thicker dipole layers between amorphous silica and largely crystalline hafnia", "design": {"dopant": "Tc", "codopant": null, "share": 50, "cations": 12}, "added_cations_1e14_per_cm2": {"Tc": 10.88}, "method": "Learned potentials made this structure. NEP89 quenched the two films, and PET-MAD relaxed them, and then, with every mass set to 25 u, melted the middle of the stack at 5000 K, held it at 3200 K for 4.5 ps, cooled it to 1400 K in 9 ps and then to 100 K, and relaxed it. r²SCAN at 500 eV (PAW, Γ point, dipole correction) then relaxed it for up to 12 steps, towards 0.12 eV/Å. Atoms tagged 0 stayed where the potentials put them, and those tagged 2 moved as one body. The undoped stacks' and crystalline oxides' values were calculated beforehand in the DFT code, with the same PAW files. A threshold shift is the vacuum step of a blank, which is the same stack with a layer of HfO₂, less this stack's. In trials with Tc alone, at eight cations a cell, no chain of bonds joined the silica to the hafnia in 8 of 11 cells. The shift of such a cell is that of two separate faces with the oxide between them, and not of a bonded gate stack. The blank's layer has as many cations as this one. What HSE06 adds to the blank is taken from a blank with eight. No cell was tested for whether bonds still join the silica to the hafnia.", "check_against_measurements": "At this dose the method failed its check. With La, Al and Y, mean shifts from the blank were 0.37 V off, where predicting no shift gives 0.29, though the three came out in the measured order. From the stack with no layer, which wasn't the check's zero, they were 0.20 V off. The measured values were interpolated or scaled from other doses, and the other elements and quantities are unchecked at this one. No measured shift was compared for Tc.", "limits": "There is no silicon channel, gate metal or fixed charge, and the layer was put at the interface by hand. The potentials have no explicit long-range electrostatics. PET-MAD's energies favour large dipoles more than r²SCAN's do, so it probably exaggerates differences between layers. The slab's free faces can set its gap. The melt's height is fixed by an assumed volume for each oxide, which the added thickness mostly repeats.", "note": "This is one small glass. Its step scatters from glass to glass by 0.6 to 1.2 V, depending on the layer, so only the mean of many is a prediction. A state's shares are as the DFT code divides it among the atoms, and another division would give other shares.", "zero_of_the_shifts": "The blank only adds HfO₂ to HfO₂, which should shift nothing, yet its vacuum step lies 0.41 ± 0.05 V from that of the stack with no layer, for an unknown cause. So the zero of these shifts is unsure by about that much, and those from the blank were mostly more negative than the measured ones.", "left_out_of_the_mean_because": "the gap was under 0.2 eV", "r2SCAN": {"vacuum_step_hafnia_less_silica_eV": -1.49, "slab_gap_eV": 0.032, "highest_filled_state_shares": {"O": 0.93, "Si": 0.06, "Hf": 0.0, "Tc": 0.01}, "lowest_empty_state_shares": {"O": 0.49, "Si": 0.01, "Hf": 0.01, "Tc": 0.49}, "threshold_shift_V": -0.393, "largest_force_left_eV_per_angstrom": 0.413, "dopants": {"Tc": {"effective_coordination_number": 3.94, "oxygen_bond_angstrom": 1.724, "share_of_its_oxygens_on_Si": 0.14, "share_of_its_oxygens_on_Hf": 0.38}}, "Si_O_Si_bridges": 44, "oxygens_on_one_Si": 8, "O_O_bonds": 0}, "structure_from_the_learned_potentials": {"cell_angstrom": [10.5, 10.5, 36.0], "elements": "O O O Si O O O Si Si Si O O O O Si O O O O O O O O O O Si Si O O O Si Si O Si O O Si O O O Si Si Si O Si O O Si O O O O O O O O Si O Si O O Si Si O Si O Si Si O Si O O O Hf O O Hf O O Hf O O O Hf O O Hf Hf Hf O O Hf Hf O O O Hf Hf O O O O O O O Hf O Hf Hf Hf O O O O O O O Hf O O Hf O O Hf O Hf O O O Hf Hf O Hf O O O O O O O O Hf Hf O O O O Tc O O O O Tc Tc O O Tc O Tc Tc O O O O O O O O O O O Tc O O Tc O O O Tc O O O Tc Tc Tc O O O O O O O O O O O O O", "tags": "100111011010110110000010100110101110001000001010011100100010110000110111221221111112122221112211212222122111121212221111221121111111212112222121111111111111111111111111111111111111111111111111111111", "positions_angstrom": [[6.53, 9.618, 12.768], [8.244, 7.063, 5.465], [1.873, 1.411, 7.284], [0.064, 4.141, 13.444], [0.143, 6.836, 16.585], [2.574, 6.185, 10.362], [1.326, 9.439, 7.553], [6.82, 6.248, 11.038], [9.334, 2.507, 9.799], [7.905, 9.722, 8.761], [9.475, 3.123, 14.115], [9.821, 8.393, 6.743], [5.236, 6.665, 10.97], [1.322, 3.477, 12.681], [4.308, 3.884, 6.674], [2.03, 1.062, 11.774], [4.269, 4.265, 10.893], [9.495, 9.501, 9.09], [7.973, 9.884, 5.55], [5.726, 4.216, 5.95], [7.394, 2.097, 5.818], [3.8, 10.243, 7.779], [4.22, 10.283, 11.859], [7.485, 3.846, 7.867], [7.346, 5.909, 9.563], [7.238, 3.66, 6.254], [0.405, 1.994, 7.034], [10.352, 2.162, 11.023], [6.957, 4.997, 12.064], [1.698, 5.361, 8.02], [2.944, 7.733, 13.377], [2.68, 9.256, 8.401], [2.092, 3.306, 10.145], [2.646, 10.103, 11.482], [7.952, 1.822, 10.119], [7.784, 0.582, 7.88], [1.443, 4.853, 6.49], [3.001, 4.612, 5.979], [9.422, 4.912, 12.56], [8.394, 4.509, 5.475], [8.338, 4.94, 8.725], [3.43, 1.327, 7.674], [1.965, 6.646, 8.959], [0.536, 7.417, 9.016], [5.015, 9.818, 13.164], [4.382, 4.26, 8.277], [9.289, 4.161, 9.745], [0.031, 8.687, 8.146], [7.431, 8.528, 7.722], [2.422, 9.672, 9.955], [2.167, 8.808, 12.41], [4.326, 8.492, 13.818], [0.649, 3.451, 6.397], [0.347, 5.81, 5.686], [7.115, 9.613, 10.158], [4.195, 2.248, 6.586], [9.213, 5.822, 6.002], [9.158, 5.789, 7.628], [3.879, 5.821, 11.247], [9.852, 1.128, 6.154], [2.077, 7.405, 14.717], [1.365, 2.498, 11.363], [8.248, 0.815, 6.326], [3.086, 7.684, 8.341], [8.273, 8.459, 6.307], [10.147, 2.132, 8.429], [1.259, 6.273, 15.506], [3.649, 3.466, 9.589], [3.798, 1.894, 9.146], [7.56, 9.125, 11.624], [0.407, 10.431, 14.215], [3.352, 6.292, 12.731], [9.213, 1.064, 28.259], [5.29, 9.9, 28.96], [7.36, 6.732, 27.665], [4.016, 2.758, 30.157], [5.489, 6.221, 28.647], [4.326, 1.109, 21.199], [9.568, 7.945, 27.803], [10.309, 2.376, 24.862], [2.45, 5.805, 22.298], [2.146, 6.363, 27.244], [10.442, 6.724, 22.597], [2.909, 7.783, 29.904], [8.721, 7.056, 24.983], [1.121, 4.434, 28.464], [5.383, 2.687, 28.617], [7.843, 1.021, 29.795], [0.452, 6.43, 28.447], [9.709, 9.376, 23.069], [4.908, 0.428, 14.407], [3.741, 1.517, 19.448], [2.669, 4.436, 29.767], [3.47, 9.738, 30.352], [8.912, 3.846, 27.941], [6.099, 9.305, 26.982], [0.051, 2.632, 28.724], [1.834, 4.384, 26.38], [6.088, 8.169, 29.449], [6.938, 6.008, 30.144], [3.875, 4.341, 28.121], [6.404, 4.406, 28.24], [8.946, 4.015, 24.56], [8.803, 9.542, 29.757], [1.215, 8.378, 28.994], [9.474, 8.229, 21.547], [5.307, 5.801, 22.495], [5.489, 1.596, 22.704], [4.834, 4.08, 25.22], [8.064, 7.642, 29.319], [2.314, 5.497, 16.532], [9.212, 2.69, 30.277], [10.478, 1.934, 22.747], [1.538, 2.766, 30.329], [1.64, 6.192, 30.208], [1.193, 0.775, 28.789], [0.094, 10.011, 26.261], [6.932, 7.681, 25.985], [0.021, 5.533, 26.417], [1.804, 8.434, 21.773], [10.3, 9.871, 28.196], [3.943, 7.811, 28.246], [8.478, 1.864, 25.717], [10.106, 5.643, 24.471], [6.227, 0.078, 30.535], [7.777, 3.794, 26.251], [3.3, 5.379, 25.272], [3.709, 0.579, 23.612], [1.045, 7.396, 24.688], [3.333, 7.415, 26.14], [6.854, 0.544, 25.978], [9.861, 1.795, 20.024], [7.975, 4.334, 29.642], [3.364, 7.755, 23.931], [6.506, 0.959, 28.23], [0.986, 4.073, 24.492], [6.036, 2.725, 26.373], [6.737, 2.773, 30.125], [9.368, 6.067, 29.655], [3.893, 0.961, 28.281], [4.094, 6.049, 30.166], [9.835, 8.803, 24.953], [2.768, 1.157, 29.928], [9.517, 7.124, 19.41], [0.029, 9.461, 20.194], [6.442, 7.996, 18.827], [1.758, 7.798, 18.703], [7.885, 3.948, 13.315], [7.234, 4.538, 14.74], [8.322, 9.964, 14.987], [0.043, 4.186, 21.144], [8.104, 5.849, 17.407], [3.087, 3.852, 16.694], [6.915, 9.562, 19.203], [4.314, 1.272, 17.22], [9.877, 7.858, 14.201], [1.114, 9.346, 18.82], [2.432, 0.022, 18.946], [1.971, 7.254, 22.975], [9.641, 6.142, 17.976], [7.861, 9.469, 20.701], [5.109, 9.204, 16.697], [8.046, 9.443, 25.538], [4.944, 3.254, 23.485], [6.061, 7.993, 24.059], [6.931, 2.398, 21.366], [6.507, 0.617, 24.009], [2.566, 2.874, 15.438], [2.83, 9.597, 25.887], [7.237, 2.466, 12.912], [4.739, 4.061, 16.574], [6.732, 3.384, 19.902], [7.958, 10.083, 17.999], [5.544, 0.168, 19.239], [4.239, 10.482, 16.057], [7.092, 4.997, 20.196], [5.199, 8.321, 21.422], [6.579, 5.068, 25.309], [0.375, 2.537, 21.139], [2.683, 3.111, 18.216], [5.143, 6.773, 26.457], [5.048, 3.184, 19.428], [3.156, 0.731, 25.238], [9.543, 9.497, 13.935], [6.05, 7.306, 22.464], [2.034, 2.235, 20.625], [10.318, 4.667, 18.379], [0.56, 2.712, 26.682], [8.998, 9.687, 12.173], [1.449, 1.097, 24.798], [7.621, 7.515, 11.644], [0.681, 5.14, 14.564], [7.744, 7.146, 21.965], [3.222, 2.65, 25.778], [0.223, 9.645, 17.439], [2.642, 10.001, 15.953], [4.782, 0.677, 25.89], [7.706, 2.841, 18.659]]}, "structure_after_r2SCAN": {"cell_angstrom": [10.5, 10.5, 36.0], "elements": "O O O Si O O O Si Si Si O O O O Si O O O O O O O O O O Si Si O O O Si Si O Si O O Si O O O Si Si Si O Si O O Si O O O O O O O O Si O Si O O Si Si O Si O Si Si O Si O O O Hf O O Hf O O Hf O O O Hf O O Hf Hf Hf O O Hf Hf O O O Hf Hf O O O O O O O Hf O Hf Hf Hf O O O O O O O Hf O O Hf O O Hf O Hf O O O Hf Hf O Hf O O O O O O O O Hf Hf O O O O Tc O O O O Tc Tc O O Tc O Tc Tc O O O O O O O O O O O Tc O O Tc O O O Tc O O O Tc Tc Tc O O O O O O O O O O O O O", "tags": "100111011010110110000010100110101110001000001010011100100010110000110111221221111112122221112211212222122111121212221111221121111111212112222121111111111111111111111111111111111111111111111111111111", "positions_angstrom": [[6.672, 9.583, 12.767], [8.244, 7.063, 5.465], [1.873, 1.411, 7.284], [0.237, 4.214, 13.457], [0.525, 6.898, 16.624], [2.632, 6.199, 10.347], [1.326, 9.439, 7.553], [6.908, 6.277, 11.033], [9.367, 2.49, 9.822], [7.905, 9.722, 8.761], [9.622, 3.214, 14.121], [9.821, 8.393, 6.743], [5.319, 6.67, 11.014], [1.461, 3.513, 12.683], [4.308, 3.884, 6.674], [2.163, 1.127, 11.728], [4.327, 4.276, 10.883], [9.495, 9.501, 9.09], [7.973, 9.884, 5.55], [5.726, 4.216, 5.95], [7.394, 2.097, 5.818], [3.8, 10.243, 7.779], [4.344, 10.297, 11.766], [7.485, 3.846, 7.867], [7.358, 5.931, 9.542], [7.238, 3.66, 6.254], [0.405, 1.994, 7.034], [10.425, 2.221, 11.044], [7.105, 5.017, 12.057], [1.698, 5.361, 8.02], [3.063, 7.799, 13.331], [2.68, 9.256, 8.401], [2.13, 3.37, 10.125], [2.748, 10.158, 11.444], [8.046, 1.739, 10.198], [7.784, 0.582, 7.88], [1.443, 4.853, 6.49], [3.001, 4.612, 5.979], [9.614, 5.026, 12.598], [8.394, 4.509, 5.475], [8.338, 4.94, 8.725], [3.43, 1.327, 7.674], [1.965, 6.646, 8.959], [0.536, 7.417, 9.016], [5.145, 9.844, 13.068], [4.382, 4.26, 8.277], [9.263, 4.146, 9.757], [0.031, 8.687, 8.146], [7.431, 8.528, 7.722], [2.434, 9.689, 9.948], [2.275, 8.887, 12.403], [4.452, 8.545, 13.764], [0.649, 3.451, 6.397], [0.347, 5.81, 5.686], [7.131, 9.578, 10.162], [4.195, 2.248, 6.586], [9.213, 5.822, 6.002], [9.158, 5.789, 7.628], [3.941, 5.834, 11.228], [9.852, 1.128, 6.154], [2.208, 7.489, 14.678], [1.445, 2.545, 11.352], [8.248, 0.815, 6.326], [3.086, 7.684, 8.341], [8.273, 8.459, 6.307], [10.147, 2.132, 8.429], [1.563, 6.285, 15.502], [3.686, 3.472, 9.584], [3.798, 1.894, 9.146], [7.687, 9.123, 11.597], [0.555, 10.837, 13.988], [3.417, 6.337, 12.706], [9.882, 1.452, 28.265], [5.959, 10.289, 28.966], [8.046, 7.096, 27.669], [4.685, 3.146, 30.164], [6.158, 6.609, 28.653], [5.166, 1.274, 21.117], [10.227, 8.345, 27.79], [11.03, 2.762, 24.89], [3.173, 6.168, 22.306], [2.834, 6.757, 27.266], [11.191, 7.049, 22.537], [3.578, 8.172, 29.91], [9.433, 7.425, 24.983], [1.79, 4.822, 28.47], [6.052, 3.076, 28.623], [8.512, 1.409, 29.802], [1.121, 6.818, 28.453], [10.404, 9.686, 23.001], [5.085, 0.505, 14.274], [4.537, 1.689, 19.402], [3.338, 4.825, 29.773], [4.139, 10.127, 30.358], [9.588, 4.237, 27.944], [6.854, 9.683, 27.008], [0.72, 3.02, 28.73], [2.539, 4.777, 26.412], [6.758, 8.558, 29.455], [7.607, 6.397, 30.151], [4.544, 4.729, 28.128], [7.073, 4.795, 28.246], [9.646, 4.405, 24.586], [9.472, 9.93, 29.764], [1.884, 8.767, 29.0], [10.2, 8.509, 21.519], [5.972, 6.204, 22.247], [6.096, 1.906, 22.751], [5.514, 4.416, 25.207], [8.733, 8.031, 29.325], [2.72, 5.545, 16.439], [9.881, 3.079, 30.283], [11.289, 2.362, 22.729], [2.207, 3.155, 30.336], [2.309, 6.581, 30.214], [1.862, 1.163, 28.795], [0.735, 10.406, 26.254], [7.645, 8.042, 25.996], [0.725, 5.924, 26.415], [2.603, 8.794, 21.751], [10.97, 10.259, 28.202], [4.612, 8.199, 28.252], [9.171, 2.259, 25.723], [10.816, 6.014, 24.483], [6.896, 0.466, 30.541], [8.453, 4.177, 26.254], [4.013, 5.749, 25.303], [4.379, 0.97, 23.622], [1.731, 7.787, 24.646], [4.028, 7.805, 26.168], [7.556, 0.929, 25.989], [10.753, 1.958, 20.038], [8.644, 4.723, 29.649], [4.088, 8.112, 23.928], [7.175, 1.348, 28.237], [1.699, 4.447, 24.512], [6.719, 3.097, 26.373], [7.406, 3.162, 30.132], [10.037, 6.455, 29.661], [4.562, 1.35, 28.288], [4.763, 6.437, 30.172], [10.507, 9.196, 24.939], [3.438, 1.546, 29.934], [10.092, 7.232, 19.4], [0.803, 9.542, 20.064], [6.922, 8.116, 18.964], [2.451, 8.048, 18.372], [8.047, 4.055, 13.34], [7.439, 4.748, 14.731], [8.427, 10.825, 14.766], [0.922, 4.454, 20.922], [8.402, 6.229, 17.398], [3.685, 4.006, 16.609], [7.588, 9.658, 19.068], [4.995, 1.404, 17.107], [9.794, 8.474, 14.591], [1.843, 9.585, 18.658], [3.175, 0.214, 18.963], [2.704, 7.628, 22.968], [9.967, 6.255, 17.974], [8.616, 9.711, 20.502], [5.975, 9.4, 16.495], [8.71, 9.819, 25.442], [5.619, 3.631, 23.445], [6.752, 8.22, 24.05], [7.643, 2.639, 21.397], [7.197, 1.008, 24.02], [3.295, 2.988, 15.34], [3.513, 9.945, 25.892], [7.333, 2.565, 13.106], [5.303, 4.388, 16.528], [7.526, 3.443, 19.844], [8.6, 9.873, 17.744], [6.329, 0.394, 19.065], [4.847, 10.552, 16.029], [8.051, 5.034, 19.991], [5.993, 8.837, 21.472], [7.234, 5.426, 25.289], [1.236, 2.813, 21.096], [3.364, 3.23, 18.128], [5.842, 7.185, 26.471], [5.836, 3.369, 19.334], [3.845, 1.104, 25.278], [9.602, 9.998, 13.899], [6.759, 7.671, 22.41], [2.904, 2.482, 20.639], [10.474, 4.687, 18.267], [1.264, 3.099, 26.693], [9.117, 9.739, 12.124], [2.134, 1.441, 24.823], [7.765, 7.513, 11.622], [0.892, 5.156, 14.618], [8.45, 7.466, 21.933], [3.916, 3.008, 25.79], [0.896, 10.064, 17.371], [3.311, 9.896, 16.244], [5.482, 1.018, 25.894], [8.469, 2.669, 18.707]]}, "run_times": ["melt and quench of 2 cells with the learned potential PET-MAD, 64 runs (198 atoms): 2,517 to 8,341 s each on 4 vCPUs (AMD EPYC, Intel Xeon).", "r²SCAN relaxation, 91 runs (198 atoms): 390 to 1,770 s each on 16 vCPUs (AMD EPYC, Intel Xeon).", "HSE06 single point (198 atoms): 1,706 s on 16 vCPUs (AMD EPYC).", "r²SCAN relaxation, 2 runs (198 atoms): 1,779 to 1,845 s each on 16 vCPUs (AMD EPYC, Intel Xeon)."]}